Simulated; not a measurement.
{"formula": "Ca2LaRu", "space_group": "Cmcm", "property": "Mössbauer parameters", "of": {"nucleus": "99Ru"}, "method": {"name": "r²SCAN+rVV10", "program": "dft", "known_error": "In our tests its isomer shifts missed 11 measured ones by 0.06 mm/s on average, of a range of 1.9."}, "notes": ["The parameters are for atoms at rest. Velocities are for the γ ray of 89.4 keV. The coupling is eQVzz, for the excited level's tabulated quadrupole moment Q of +231 mb (Stone, IAEA, INDC(NDS)-0833, 2021).", "The isomer shift is against Ru metal, from the density at the nucleus by a straight line that is fitted to the measured shifts of 11 sites. Four of those are complex ions, which we calculated in salts of our own choice. We haven't compared this nucleus's calculated couplings with measured ones."], "caution": "The crystal's structure or ground state is in some doubt; see the notes after the results.", "values": {"sites": {"Ru": {"isomer_shift_mm_per_s": 0.0, "quadrupole_coupling_mm_per_s": -0.69, "Vzz_1e21_V_per_m2": -8.87, "asymmetry": 0.73, "Vzz_axis": "along c"}}}, "structure": {"cell": {"a": 3.918, "b": 12.928, "c": 9.835}, "sites": [["Ca", "8f", 0, 0.1487, 0.0736], ["La", "4c", 0, 0.4041, 0.25], ["Ru", "4c", 0, 0.7791, 0.25]], "relaxed_in": "r²SCAN+rVV10", "starting_structure": "a calculated one from the Open Quantum Materials Database"}, "ground_state": {"method": "r²SCAN+rVV10", "program": "dft", "energy_above_hull_meV_per_atom": 29, "magnetic_order": "none"}, "notes_on_the_results": {"notes": ["By Löwdin's projections, Ru's d orbitals hold 7.65 electrons, and dxy + dx²−y² − (dxz + dyz)/2 − dz² is −0.01, with z along the axis of Vzz. These counts move charge from anions to cations, so they compare only between sites with like neighbours, and to about 0.03 electron. A positive imbalance makes Vzz more positive, but uneven p orbitals, which aren't counted, often outweigh it.", "The remaining notes are on the crystal's structure and ground state.", "The crystal lies 29 meV per atom above another structure of this formula, one from Alexandria in space group Pnma."]}, "run_times": {"this_property": ["r²SCAN+rVV10 single point with electric field gradients, 2 runs (8 atoms): 13 s (800 k-points) and 23 s (1,800 k-points) on 16 vCPUs (AMD EPYC).", "r²SCAN+rVV10 single point (8 atoms, 432 k-points): 13 s on 16 vCPUs (AMD EPYC).", "Together these used 13 vCPU-minutes."]}}